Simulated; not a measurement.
{"formula": "CH7N3O4S", "space_group": "P2_1/c", "property": "spin–orbit splittings at the band edges", "method": {"name": "r²SCAN with spin–orbit coupling", "program": "dft", "known_error": "In our tests on 11 semiconductors with no atom heavier than tellurium, r²SCAN's split-off energies were typically 5% under the measured ones (in Carrier and Wei, arXiv:cond-mat/0403409), while its gaps are usually too narrow, and its spin splittings have had only one test against measurement (Sakano et al., arXiv:1205.3005)."}, "notes": ["The bands, and so the gap, were made self-consistent with spin–orbit coupling, with no atom moved.", "The crystal has an inversion, which with time reversal keeps every level twofold, so no band's spins are split.", "Coordinates of k are in the reciprocal axes of the conventional cell.", "The remaining notes are on the crystal's structure and ground state.", "In a crystal of molecules, the gap in r²SCAN+rVV10 was typically 35 to 45% narrower than by G₀W₀ in our tests."], "structure": {"cell": {"a": 8.076, "b": 4.838, "c": 16.404, "beta": 119.97}, "sites": [["C", "4e", 0.1564, 0.0621, 0.3796], ["H", "4e", -0.0145, 0.1077, 0.82], ["H", "4e", 0.0724, 0.5513, 0.1007], ["H", "4e", 0.0948, 0.7185, 0.9517], ["H", "4e", 0.1933, 0.114, 0.813], ["H", "4e", 0.3696, 0.7181, 0.9451], ["H", "4e", 0.4018, 0.48, 0.8744], ["H", "4e", 0.3974, 0.1273, 0.7045], ["O", "4e", 0.22, 0.601, 0.6427], ["O", "4e", 0.3225, 0.5196, 0.5272], ["O", "4e", 0.3673, 0.1671, 0.6378], ["O", "4e", 0.4423, 0.0912, 0.8083], ["N", "4e", 0.0491, 0.5456, 0.9119], ["N", "4e", 0.0957, 0.2164, 0.8232], ["N", "4e", 0.3193, 0.5594, 0.8988], ["S", "4e", 0.3641, 0.4891, 0.6235]], "relaxed_in": "r²SCAN+rVV10", "starting_structure": "a measured one from the Crystallography Open Database"}, "values": {"r²SCAN_gap_without_the_coupling_eV": 6.16, "r²SCAN_gap_with_the_coupling_eV": 6.16, "valence_top_at": "zone-boundary point k = (0, 0.5, 0.5)", "conduction_bottom_at": "near k = (0, 0.42, 0)", "valence_spin_splitting_meV": 0, "valence_spin_splitting_coefficient_α_eV_Å": 0, "conduction_spin_splitting_meV": 0, "conduction_spin_splitting_coefficient_α_eV_Å": 0}, "ground_state": {"method": "r²SCAN+rVV10", "program": "dft", "energy_above_hull_meV_per_atom": 40, "magnetic_order": "none"}, "notes_on_the_results": {"notes": ["Without the coupling, neither edge is a threefold level that lies clear of the other bands, so no split-off energy is given.", "The remaining notes are on the crystal's structure and ground state.", "Its volume ends 7% smaller than in the measured structure from which it began. The calculation leaves out thermal and zero-point expansion."]}, "run_times": {"this_property": ["r²SCAN single point, 2 runs (64 atoms): 6 s (24 k-points) and 26 s (72 k-points) on 16 vCPUs.", "r²SCAN single point with band energies, 2 runs (64 atoms, 24 k-points): 20 s (bands at 31 k-points) and 38 s (bands at 55 k-points) on 16 vCPUs.", "r²SCAN+SOC single point with band energies (64 atoms, 24 k-points, with a search for the band edges over many further k-points): 19 s on 16 vCPUs (AMD EPYC).", "Together these used 29 vCPU-minutes."]}}